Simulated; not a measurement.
{"material": "A monolayer of GeSe, of SnS's type, at +4% biaxial strain", "series": ["A monolayer of GeSe: the biaxial strain changes"], "method": "Plane-wave PAW DFT in VASP, with static nuclei and a dipole correction, for a free-standing layer. It's relaxed in r²SCAN+rVV10 at 600 eV and 10×10 k-points, and everything is relaxed again in each of r²SCAN, PBEsol and LDA. The strain is from each method's own relaxed lattice (positive is tensile), and is held. No larger cell was tried, so an antipolar or other form could lie lower. HSE06 gives single points on the r²SCAN+rVV10 structures, at 350 eV and 8×8 k-points. Levels are generalised Kohn–Sham ones, on the mesh and the lines of symmetry, or for HSE06 on its mesh and at the main method's edges and valleys. Spin–orbit coupling is left out unless it's named, and starts with spin were tried in r²SCAN+rVV10. The layer's type of structure is assumed, and it may never have been made in that form. The polar form is tested by shaking it and relaxing it again without symmetry, in one cell. A reversal is the same in every cell, on the polar form's lattice. Its path is a climbing-image elastic band without symmetry, by way of the lowest of several forms that lie midway between the polarities. Any other of those that lies under that band's top gets a band too, and the lowest top, to within 1%, is the barrier. It's tested for a lower way beside it, by its curvatures or, if it's a midway form, by a shake. HSE06's barrier is only the highest of its energies at the summits and wells of r²SCAN+rVV10's path, and not its own saddle's. Real layers switch by nuclei and moving walls, so the barrier gives no coercive field or Curie temperature. The FFT grids are set by hand, so that compared runs share them, and VASP warns wherever one is under its accurate size.", "definitions": "The layer has two puckered planes, in a rectangular cell of 4 atoms. Its polar shift is the metals' along x (armchair), against the chalcogens that they face across the layer. The polarisation is the dipole per area, from Berry phases on the straight way from no shift, and the effective charge is a metal's share of that dipole over the shift. The barrier is the top of the path over the polar form, with that form's lattice held.", "known_errors": ["Against measurements, r²SCAN+rVV10's mean absolute error, as a share of their mean, is 0.4% for lattice constants (16 values; 8% in changes between like cases, with 15 of 16 the right way; mark met); 21% for polar displacements in the types of NbOI₂ and CuInP₂S₆ (8 values, mostly too low; 33% in changes between like cases, with 5 of 5 the right way; mark missed); 5% for the metals' pairing in NbOI₂'s type (3 values, mostly too high; 16% in changes between like cases, with 3 of 3 the right way; mark met); and it's right on whether one cell is polar, antipolar or centred for 17 of 17 compounds (mark met). The marks are our own, and were set beforehand. Nearly all those measurements are of bulk crystals, and some at room temperature. They don't include the lattices of SnS, SnSe, GeS or GeSe, on which the methods differ far more.", "Polarisations and barriers weren't checked against measurements. In an early sample of these monolayers, r²SCAN+rVV10's barriers differ from the RPA's by 4.6% (4 cases, mostly above, and 8% at worst). A barrier depends steeply on the lattice. Repeats with other shakes and four times the search found no lower form, and moved the relaxed barriers by up to 0.2 meV a cell in SnS, GeSe and In₂Se₃, and 2.5 meV (0.9%) in CuInP₂S₆.", "In an early sample, Quantum ESPRESSO differs from VASP by 0.1% (2 cases, mostly below, and 0.8% at worst) in the polarisation, and 3.0% (2 cases, and 47% at worst) in the barrier. Each such percentage is the sum of the differences' sizes over the sum of the values'. A later case can differ by more than the sample's worst.", "Band edges and gaps weren't checked against measurements. These methods' gaps, HSE06's included, are usually under a free layer's quasiparticle gap."], "doubts": ["Some of these results are doubtful; see the notes after them."], "verdict": {"r²SCAN+rVV10": "The polar form is a local minimum.", "r²SCAN": "The polar form is a local minimum.", "PBEsol": "The polar form is a local minimum.", "LDA": "The polar form is a local minimum.", "methods_agree_on_whether_it_has_a_stable_polar_form": "yes", "lower_forms": "Another form, listed below or met on the path of reversal, lies under it by at least 42 meV a cell in r²SCAN+rVV10 and 23 meV a cell in r²SCAN."}, "form_relaxed_from_a_polar_start": {"r²SCAN+rVV10": {"lattice_A": [4.8, 3.923], "thickness_A": 2.58, "polar_shift_A": 0.696}, "r²SCAN": {"lattice_A": [4.943, 3.903], "thickness_A": 2.6, "polar_shift_A": 0.772}, "PBEsol": {"lattice_A": [4.233, 4.101], "thickness_A": 2.55, "polar_shift_A": 0.38}, "LDA": {"lattice_A": [4.187, 4.069], "thickness_A": 2.53, "polar_shift_A": 0.364}, "r²SCAN+rVV10_bonds_A": ["Ge: 1 Se at 2.52, 2 Se at 2.60, 2 Se at 3.67"], "tension_along_x_and_y_N_per_m": {"r²SCAN+rVV10": [1.14, 2.16], "r²SCAN": [0.95, 1.98], "PBEsol": [1.56, 2.52], "LDA": [1.79, 2.74]}, "polarisation_pC_per_m": {"r²SCAN+rVV10": 472.0, "r²SCAN": 488.0, "PBEsol": 328.0, "LDA": 328.0, "HSE06": 467.0}, "effective_charge_e": {"r²SCAN+rVV10": 4.0, "r²SCAN": 3.8, "PBEsol": 4.7, "LDA": 4.8, "HSE06": 3.9}, "gap_eV": {"r²SCAN+rVV10": 1.83, "r²SCAN": 1.873, "PBEsol": 1.201, "PBEsol with spin–orbit coupling": 1.191, "LDA": 1.155, "HSE06": 2.201}, "valence_and_conduction_edges_against_the_vacuum_above_eV": {"r²SCAN+rVV10": [-5.313, -3.482], "r²SCAN": [-5.312, -3.439], "PBEsol": [-4.915, -3.714], "PBEsol with spin–orbit coupling": [-4.906, -3.715], "LDA": [-5.041, -3.886], "HSE06": [-5.498, -3.298]}, "their_places": {"r²SCAN+rVV10": ["Γ", "0.76 of the way from Γ to X"], "PBEsol with spin–orbit coupling": ["0.74 of the way from Γ to X", "0.79 of the way from Γ to X"], "HSE06": ["Γ", "0.76 of the way from Γ to X"]}}, "other_forms'_energies_on_that_lattice_meV_per_cell": {"with no polar shift": {"r²SCAN+rVV10": 742.88, "r²SCAN": 927.83, "PBEsol": 105.12, "LDA": 97.1, "HSE06": 702.68}, "with the shift turned along y": {"r²SCAN+rVV10": 660.46, "r²SCAN": 828.66, "PBEsol": 50.99, "LDA": 44.51}, "with the cell's two metals shifted opposite ways": {"r²SCAN+rVV10": 207.97, "r²SCAN": 206.06, "PBEsol": 88.2, "LDA": 89.39}, "relaxed from a start with the two planes slid opposite ways, and the metals close together between the chalcogens": {"r²SCAN+rVV10": -42.29, "r²SCAN": -23.29, "PBEsol": 114.41, "LDA": 146.98}}, "reversal_with_the_lattice_held": {"barrier_meV_per_cell": {"r²SCAN+rVV10": 471.76, "r²SCAN": 580.17, "PBEsol": 50.99, "LDA": 44.51, "HSE06": 451.4}, "methods_agree_that_the_top_is_above_the_polar_form": "yes", "route": {"r²SCAN+rVV10": "By the form with the cell's two metals shifted opposite ways, with a top on each side of that.", "r²SCAN": "By the form with the cell's two metals shifted opposite ways, with a top on each side of that.", "PBEsol": "By the form with the shift turned along y, which is its top to within 0.5 meV.", "LDA": "By the form with the shift turned along y, which is its top to within 0.5 meV."}, "r²SCAN+rVV10_path": {"note": "The second half is the first one's image.", "distance_over_all_atoms_A": [0.0, 0.21, 0.5, 0.74, 1.09, 1.4], "energy_meV_per_cell": [0.0, 74.8, 341.9, 471.8, 303.4, 208.0], "polar_shift_A": [0.7, 0.61, 0.44, 0.26, 0.07, 0.0], "bonds_at_the_top_A": ["Ge: 1 Se at 2.46, 1 Se at 2.76, 1 Se at 2.90, 1 Se at 3.35, 1 Se at 3.47", "Ge: 1 Se at 2.49, 1 Se at 2.64, 1 Se at 2.66, 1 Se at 3.59, 1 Se at 3.60"], "largest_force_left_at_the_top_eV_per_A": 0.015}}, "r²SCAN+rVV10_structure_relaxed_from_a_polar_start": {"cell_A": [[4.8004, 0.0, 0.0], [0.0, 3.9232, 0.0], [0.0, 0.0, 17.0]], "fractional_positions": {"Ge": "0.1180 0.0000 0.5760; 0.6180 0.5000 0.4240", "Se": "0.4729 0.5000 0.5663; 0.9729 0.0000 0.4337"}}, "notes_on_the_results": {"doubts": ["In PBEsol and LDA the form with slid planes has little or no gap, so its energy depends more on the k-mesh."]}, "run_times": ["r²SCAN+rVV10 relaxation in VASP (4 atoms): 1,174 s on 32 vCPUs (Intel Xeon).", "r²SCAN+rVV10 relaxation in VASP, 8 runs (4 atoms): 215 to 918 s each on 16 vCPUs (AMD EPYC, Intel Xeon).", "r²SCAN+rVV10 single point and bands in VASP (4 atoms): 142 s on 32 vCPUs (AMD EPYC).", "r²SCAN+rVV10 elastic band in VASP, 2 runs (4 atoms): 1,402 to 1,806 s each on 32 vCPUs (AMD EPYC).", "r²SCAN+rVV10 Berry phases in VASP (4 atoms): 518 s on 32 vCPUs (AMD EPYC).", "r²SCAN relaxation in VASP, 8 runs (4 atoms): 199 to 946 s each on 16 vCPUs (AMD EPYC, Intel Xeon).", "r²SCAN single point and bands in VASP (4 atoms): 124 s on 32 vCPUs (AMD EPYC).", "r²SCAN elastic band in VASP (4 atoms): 1,927 s on 32 vCPUs (AMD EPYC).", "r²SCAN Berry phases in VASP (4 atoms): 463 s on 32 vCPUs (AMD EPYC).", "PBEsol relaxation in VASP, 6 runs (4 atoms): 136 to 417 s each on 8 vCPUs (AMD EPYC, Intel Xeon).", "PBEsol single point and bands in VASP (4 atoms): 109 s on 16 vCPUs (AMD EPYC).", "PBEsol single point and bands with spin–orbit coupling in VASP (4 atoms): 361 s on 32 vCPUs (AMD EPYC).", "PBEsol relaxation in VASP, 2 runs (4 atoms): 351 to 420 s each on 16 vCPUs (AMD EPYC).", "PBEsol elastic band in VASP (4 atoms): 386 s on 32 vCPUs (AMD EPYC).", "PBEsol Berry phases in VASP (4 atoms): 351 s on 16 vCPUs (AMD EPYC).", "LDA relaxation in VASP, 6 runs (4 atoms): 199 to 392 s each on 8 vCPUs (AMD EPYC, Intel Xeon).", "LDA single point and bands in VASP (4 atoms): 70 s on 16 vCPUs (AMD EPYC).", "LDA relaxation in VASP, 2 runs (4 atoms): 255 to 473 s each on 16 vCPUs (AMD EPYC, Intel Xeon).", "LDA elastic band in VASP (4 atoms): 427 s on 32 vCPUs (AMD EPYC).", "LDA Berry phases in VASP (4 atoms): 258 s on 16 vCPUs (AMD EPYC).", "HSE06 single point in VASP, 4 runs (4 atoms): 386 to 784 s each on 32 vCPUs (AMD EPYC, Intel Xeon).", "r²SCAN+rVV10 single points with spin in VASP, 2 runs (4 atoms): 384 to 603 s each on 16 vCPUs (AMD EPYC).", "HSE06 Berry phases in VASP (4 atoms): 869 s on 16 vCPUs (AMD EPYC)."]}